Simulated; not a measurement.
{"formula": "HfTi5Al3", "space_group": "P6_3/mcm", "property": "a calculation that gave no result", "of": {"calculation": "magnetocrystalline anisotropy", "settings": {"functional": "r2SCAN", "self-consistent": false}}, "method": {"name": "magnetocrystalline anisotropy, for the crystal as relaxed in r²SCAN", "program": "dft"}, "caution": "The crystal's structure or ground state is in some doubt; see the notes after the results.", "structure": {"cell": {"a": 7.942, "c": 5.635}, "sites": [["Hf", "2b", 0, 0, 0], ["Ti", "4d", "1/3", "2/3", 0], ["Ti", "6g", 0.3385, 0, 0.25], ["Al", "6g", 0.6666, 0, 0.25]], "relaxed_in": "r²SCAN", "starting_structure": "a calculated one from the Alexandria database"}, "ground_state": {"method": "r²SCAN", "program": "dft", "energy_above_hull_meV_per_atom": 35, "magnetic_order": "antiferromagnetic"}, "notes_on_the_results": {"notes": ["The anisotropy is not settled, since the spins' response to spin–orbit coupling could not be solved.", "The remaining notes are on the crystal's structure and ground state.", "DFT often gives a metal weak moments that the real one lacks, so this one's may not be real."]}, "run_times": {"this_calculation": ["r²SCAN single point with force-theorem magnetic anisotropy, stopped by an error (18 atoms, 175 k-points, spin-polarised): 93 s on 16 vCPUs (AMD EPYC)."]}}